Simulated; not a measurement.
{"formula": "NpRu2", "space_group": "Fd-3m", "property": "plasma frequency and Fermi velocity", "method": {"name": "r²SCAN", "program": "The DFT code and BoltzTraP2 26.3.1", "known_error": "In our tests on 28 metals, its plasma frequencies missed the measured ones by 13% in the median and were mostly too high, most of all in the magnets Fe and FeSn, at 1.7 and 2.6 times the measured."}, "notes": ["BoltzTraP2 interpolated the bands from 165 irreducible k-points. The sums over the Fermi surface are at 300 K, without spin–orbit coupling. The plasma frequency is Drude's, unscreened. All electrons are taken to have one mean free path λ, which isn't calculated. Correlations that make electrons heavier are left out.", "In reality an actinide's 5f bands are much changed by spin–orbit coupling and by correlation, which are left out, so these figures are only a rough guide wherever those bands reach the Fermi level.", "These are the figures of the magnetic order that is given, and can change much with that order.", "The remaining notes are on the crystal's structure and ground state.", "A partly filled 5f shell has several states in r²SCAN, and a calculation can end in one that is up to 0.1 eV per atom above the lowest, with another gap and another ranking of the magnetic orders. In our tests, r²SCAN's volumes for metals with moments on uranium, plutonium or americium ran from 6% too small to 15% too large.", "The ground state's moments on neptunium are the spins alone, without the orbital moments that spin–orbit coupling brings. The real moments on neptunium, and their order, may be quite different, and in many such metals they vanish.", "DFT can miss strong correlation in the 5f bands of neptunium, so the real states at the Fermi level may be quite different.", "The magnetic orders were compared without spin–orbit coupling, which is strong on Ru, and can change which is lowest.", "r²SCAN can give a metal moments that are too large, or that the real one lacks, and can choose the wrong order."], "structure": {"origin_choice": 2, "cell": {"a": 7.508}, "sites": [["Np", "8a", 0.125, 0.125, 0.125], ["Ru", "16d", 0.5, 0.5, 0.5]], "relaxed_in": "r²SCAN", "starting_structure": "a measured one from the Crystallography Open Database"}, "values": {"plasma_frequency_eV": 3.84, "rms_fermi_velocity_1e5_m_per_s": 3.25, "resistivity_times_mean_free_path_1e-16_ohm_m2": 12.3, "spin_polarisation_of_current_percent": -6}, "ground_state": {"method": "r²SCAN", "program": "dft", "energy_above_hull_meV_per_atom": 0, "magnetic_order": "ferrimagnetic"}, "notes_on_the_results": {"notes": ["The mean plasma frequency is 2.64 eV for the majority spin and 2.79 eV for the minority spin, which add in squares. In these sums the two spins have 0.70 and 0.25 states per eV and atom, with root-mean-square velocities of 2.60 and 4.60 × 10⁵ m/s. With one relaxation time, the current's spin polarisation is 6%, in favour of the minority spin."]}, "run_times": {"this_property": ["r²SCAN single point with band energies, 2 runs (6 atoms, 1,024 k-points, spin-polarised): 43 s (bands at 35 k-points) and 49 s (bands at 73 k-points) on 4 vCPUs (AMD EPYC).", "r²SCAN single point with band energies, 3 runs (6 atoms, 1,024 k-points, spin-polarised): from 18 s (bands at 165 k-points) to 23 s (bands at 320 k-points) on 16 vCPUs (AMD EPYC), summing to 62 s.", "BoltzTraP2, band interpolation and Boltzmann transport, 3 runs (6 atoms, 19 bands): from 8 s (73 irreducible k-points) to 10 s (35 irreducible k-points) on 4 vCPUs (AMD EPYC), summing to 27 s.", "Together these used 24 vCPU-minutes."]}}